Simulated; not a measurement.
{"formula": "KMnAs2O7", "space_group": "P-1", "property": "refractive index and optical absorption", "method": {"name": "r²SCAN+U by independent particles, moved to HSE06's gap, without excitons, local fields, phonons or spin–orbit coupling", "program": "dft", "known_error": "We have no test on magnets, and in our tests on 54 other crystals with direct gaps over 1.2 eV, it missed the refractive index measured below the gap by 3% on average."}, "notes": ["In a magnet one shift for all transitions is crude, and those within an ion's own shell, which colour many such crystals, are missing.", "The onsets share the error of HSE06's gap. In our tests on 44 magnetic insulators of 3d metals, HSE06 missed the measured gap, mostly an edge of absorption, by 0.7 eV on average, and was usually too wide.", "The remaining notes are on the crystal's structure and ground state.", "In our tests on oxides, the gap in r²SCAN with a U missed measured ones by 0.5 eV on average, and was about as often too wide as too narrow.", "r²SCAN+U can choose the wrong magnetic order, or give one to a crystal that really has none."], "structure": {"cell": {"a": 6.228, "b": 6.315, "c": 8.572, "alpha": 96.5, "beta": 102.39, "gamma": 103.5}, "sites": [["K", "1a", 0, 0, 0], ["K", "1b", 0, 0, 0.5], ["Mn", "2i", 0.3819, 0.693, 0.2251], ["As", "2i", 0.166, 0.4714, 0.8051], ["As", "2i", 0.4819, 0.2441, 0.3333], ["O", "2i", 0.0972, 0.6952, 0.2811], ["O", "2i", 0.2024, 0.6533, 0.9679], ["O", "2i", 0.2296, 0.6193, 0.6483], ["O", "2i", 0.3208, 0.3799, 0.2192], ["O", "2i", 0.3229, 0.2859, 0.8189], ["O", "2i", 0.429, 1.0016, 0.2116], ["O", "2i", 0.4355, 0.2332, 0.5149]], "relaxed_in": "r²SCAN+U (U = 1.7 eV on Mn)", "starting_structure": "a guess, made by putting other elements into another crystal's structure, and relaxing or resizing it with learned potentials"}, "values": {"refractive_index_at_long_wavelengths": 1.76, "electronic_permittivity": 3.11, "refractive_index_at_589_nm": 1.8, "refractive_index_at_589_nm_by_polarisation": {"at 23° from c": 1.73, "at 39° from a": 1.82, "at 27° from b": 1.85}, "birefringence_at_long_wavelengths": 0.099, "birefringence_at_589_nm": 0.121, "abbe_number": 26, "onset_of_direct_absorption_at_1_per_μm_eV": 3.38, "onset_above_band_gap_eV": 0.28, "onset_of_direct_absorption_at_10_per_μm_eV": 4.51, "direct_absorption_at_589_nm_per_μm": 0, "efficiency_of_an_ideal_solar_cell_0.5_μm_thick_by_direct_absorption_percent": 1.6}, "ground_state": {"method": "r²SCAN+U", "program": "dft", "energy_above_hull_meV_per_atom": 0, "magnetic_order": "antiferromagnetic"}, "notes_on_the_results": {"notes": ["Every transition is moved up by 1.56 eV, which makes the least direct gap 3.33 eV, as in HSE06. The band gap in HSE06 is 3.10 eV, and without phonons nothing is absorbed between the two.", "The transition across r²SCAN+U's least direct gap, at Γ, is forbidden or nearly so: its Kane energy 2|p|²/m is under 0.01 eV. No transition at that point up to 3.0 eV higher has a mean Kane energy of 1 eV.", "Some polarisation reaches 1 per μm at 3.37 eV, and at 4.82 eV all of them do, a spread of 1.45 eV. The first polarisation lies at 19° from b and the last nearly perpendicular to the ab plane, 84° apart. In between, the strongest absorption falls back to 0.62 per μm, at 4.00 eV.", "Up to 10 eV, the mean ε₂, smoothed by 0.1 eV, has peaks of 0.39 at 3.6 eV, 1.1 at 4.7 eV and 2.8 at 7.5 eV.", "Sunlight (AM1.5G) offers 1.3 mA/cm² above the band gap of 3.10 eV, of which a film 500 nm thick on a mirror, with no reflection at its front, absorbs 0.6 by direct transitions. With only the radiative loss of a perfect absorber with that gap, a film's efficiency would be 1.6%."]}, "run_times": {"this_property": ["HSE06 single point with band energies (22 atoms, 24 k-points, bands at 5 k-points, spin-polarised): 95 s on 16 vCPUs (Intel Xeon).", "r²SCAN+U single point with independent-particle optics (22 atoms, 120 k-points, 30-point k-mesh for the optics, 174 bands, k·p interpolation between the k-points, spin-polarised): 1.9 min on 16 vCPUs (Intel Xeon).", "r²SCAN+U single point with independent-particle optics (22 atoms, 120 k-points, 1 k-point for the optics, 42 empty bands, spin-polarised): 2.2 min on 16 vCPUs (Intel Xeon).", "Together these used 90 vCPU-minutes."]}}